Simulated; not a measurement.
{"formula": "CuInSeS", "space_group": "I2_12_12_1", "property": "piezoelectric response", "method": {"name": "r²SCAN, from the Berry phases and stresses of strained cells, the Born charges and the vibrations at Γ, at 0 K", "program": "dft", "known_error": "In our tests of r²SCAN on three crystals like wurtzite, d₃₃ was 2 to 20% from the measured one, and a soft crystal's coefficients, or those whose electrons' and atoms' parts largely cancel, can be much further off."}, "notes": ["The coefficients are the independent ones of one domain, in Voigt's notation, with x along a and y in the plane of a and b. e is for a held strain, and d for a free crystal.", "The remaining notes are on the crystal's structure and ground state.", "r²SCAN puts Cu's and Ag's filled d levels too high, so such a compound's gap is typically 0.6 to 1.1 eV too narrow, and can close."], "caution": "Some of these results are doubtful; see the notes after them.", "values": {"largest_longitudinal_e_C_per_m2": null, "largest_longitudinal_d_pC_per_N": null, "largest_shear_d_pC_per_N": null, "size_of_hydrostatic_d_pC_per_N": null, "largest_longitudinal_g_mV_m_per_N": null, "largest_thickness_coupling_k2_percent": null, "largest_shear_thickness_coupling_k2_percent": null, "largest_clamped_film_e31f_C_per_m2": null, "largest_harvesting_figure_GPa": null, "e_C_per_m2": null, "d_pC_per_N": null}, "structure": {"cell": {"a": 5.653, "b": 5.663, "c": 11.411}, "sites": [["Cu", "4c", 0, 0.25, 0.14], ["In", "4c", 0, 0.25, 0.6274], ["Se", "4b", 0.25, 0.4639, 0], ["S", "4a", 0.2275, 0, 0.25]], "relaxed_in": "r²SCAN", "starting_structure": "a calculated one from the Materials Project"}, "ground_state": {"method": "r²SCAN", "program": "dft", "energy_above_hull_meV_per_atom": 5, "magnetic_order": "none"}, "notes_on_the_results": {"notes": ["The numbers that follow are only as calculated, and are too unsure to count as results. In r²SCAN the least direct gap is only 0.20 eV, which is too small for us to rely on the response to a field. The response to a field didn't converge with the k-points. The DFT code puts the error of ε∞ at 0.89.", "Piezoelectric stress coefficients, with x along a and y in the plane of a and b: e₁₄ = −0.10, e₂₅ = −0.16 and e₃₆ = −0.21 C/m². Strain coefficients, for a free crystal, as calculated but too unsure to count: d₁₄ = −2.8, d₂₅ = −4.5 and d₃₆ = −5.8 pC/N.", "Elastic constants, with the atoms free and no field: C₁₁ = 86.0, C₁₂ = 57.8, C₁₃ = 57.0, C₂₂ = 87.4, C₂₃ = 57.4, C₃₃ = 88.1, C₄₄ = 34.9, C₅₅ = 36.3 and C₆₆ = 36.1 GPa.", "The longitudinal e is largest in size along (x, y, z) = (0.58, 0.58, 0.58), at −0.18 C/m². Of that, +0.74 comes from the electrons with the atoms held, and −0.92 from the atoms' shifts.", "A plate's most nearly longitudinal thickness vibration has a coupling k² of up to 0.2%, with the plate's normal along (x, y, z) = (0.58, 0.58, 0.58). Along it, the static permittivity with the cell held is 13.7, and the stiffness against stretching is 115 GPa. A shear thickness vibration's k² is up to 0.8%, with the normal along (x, y, z) = (0.00, 0.71, 0.70). Its motion is along (x, y, z) = (1.00, 0.00, 0.00), with an e of 0.19 C/m² in size and a stiffness at zero field of 36.2 GPa. The static permittivity along that normal is 13.9.", "In a film that its substrate holds in the plane, the transverse coefficient e₃₁,f, which is the charge on its faces for a stretch in the plane, is up to 0.21 C/m² in size, with the film's normal along c. With that normal, e₃₁,f is −0.21 C/m² for a stretch along (x, y, z) = (0.71, 0.71, 0.00), against +0.21 for one across that. Of the −0.21, +0.69 comes from the electrons with the atoms held, and −0.90 from the atoms' shifts. The harvesting figure e₃₁,f²/ε is up to 0.4 GPa, with the normal along c, where the film's relative permittivity is 14.1.", "In size, the largest longitudinal d is 2.5 pC/N, along (x, y, z) = (0.58, 0.58, 0.58). The largest voltage coefficient g of a plate with electrodes on its faces, which is d over the free crystal's permittivity, both along its normal, is 20.6 mV m/N, along (x, y, z) = (0.58, 0.58, 0.57). The largest shear coefficient of any cut is 5.8 pC/N in size, with the field along c, and the shear in the plane normal to the field. The crystal isn't polar, so an equal pressure on all sides gives no polarisation.", "The electrons' and the atoms' parts largely cancel, so e and the figures that follow from it are rough."]}, "run_times": {"this_property": ["r²SCAN DFPT Γ-point phonons, permittivity and Born charges with their ground state (8 atoms, 200 k-points, 8,400-point non-uniform k-mesh for the field's response in a reduced basis): 34 min on 32 vCPUs (AMD EPYC).", "r²SCAN DFPT permittivity and Born charges with their ground state (8 atoms, 864 k-points): 2.2 h on 32 vCPUs (AMD EPYC).", "r²SCAN single point with Berry-phase polarisation (8 atoms, 8×8×8 k-mesh): 1.8 min on 4 vCPUs (Intel Xeon).", "r²SCAN single point with Berry-phase polarisation, 6 runs (8 atoms, 8×8×8 k-mesh): 27 to 72 s each on 16 vCPUs, summing to 5.0 min.", "Together these used 90 vCPU-hours."]}}